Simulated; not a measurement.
{"formula": "Pd2Se3", "space_group": "Cmcm", "property": "band gap", "method": {"name": "HSE06, without phonons or spin–orbit coupling, but for the values that name the coupling", "program": "dft", "known_error": "In our tests on nine compounds of Pd, Pt or Ir without moments, none an oxide, fluoride or chloride, HSE06 missed the measured gap by 0.3 eV on average, either way."}, "notes": ["Coordinates of k are in the reciprocal axes of the conventional cell."], "structure": {"cell": {"a": 6.091, "b": 12.762, "c": 5.851}, "sites": [["Pd", "8d", 0.25, 0.25, 0], ["Se", "4c", 0, 0.1435, 0.25], ["Se", "8g", 0.1949, 0.4011, 0.25]], "relaxed_in": "r²SCAN+rVV10", "starting_structure": "a calculated one from the Open Quantum Materials Database"}, "values": {"band_gap_eV": 0.96, "gap_type": "direct", "valence_top_at": "zone-boundary point k = (0, 1, 0)", "conduction_bottom_at": "zone-boundary point k = (0, 1, 0)", "least_direct_gap_eV": 0.96, "band_gap_with_spin_orbit_eV": 0.95}, "ground_state": {"method": "r²SCAN+rVV10", "program": "dft", "energy_above_hull_meV_per_atom": 27, "band_gap_eV": 0.31, "magnetic_order": "none"}, "notes_on_the_results": {"notes": ["The gap with spin–orbit coupling is HSE06's, less the 0.01 eV that the coupling takes from the gap in r²SCAN on this structure."]}, "run_times": {"this_property": ["HSE06 single point with band energies (10 atoms, 90 k-points, bands at 6 k-points): 43 s on 16 vCPUs (AMD EPYC).", "HSE06 single point (10 atoms, 90 k-points): 86 s on 16 vCPUs (AMD EPYC).", "r²SCAN single point, 2 runs (10 atoms): 9 s (48 k-points) and 14 s (200 k-points) on 4 vCPUs (AMD EPYC).", "r²SCAN single point with band energies (10 atoms, 90 k-points, bands at 115 k-points): 11 s on 16 vCPUs (AMD EPYC).", "r²SCAN single point with band energies, 2 runs (10 atoms, 90 k-points): 12 s (bands at 28 k-points) and 12 s (bands at 15 k-points) on 4 vCPUs (AMD EPYC).", "r²SCAN+SOC single point with band energies (10 atoms, 96 k-points, with a search for the band edges over many further k-points): 20 s on 16 vCPUs (AMD EPYC).", "Together these used 46 vCPU-minutes.", "Of these, the runs added for a study of the band edges with spin–orbit coupling (methods run: r²SCAN, r²SCAN+SOC) used 11 vCPU-minutes.", "A calculation may also rest on runs that weren't added for it."]}}